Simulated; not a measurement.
{"formula": "C16H14N2O10", "space_group": "P-1", "property": "refractive index and optical absorption", "method": {"name": "r²SCAN+rVV10 by independent particles, moved to HSE06's gap, without excitons, local fields, phonons or spin–orbit coupling", "program": "dft", "known_error": "In our tests on three crystals of molecules or rare-gas atoms the refractive index was 6 to 9% too high, partly because their relaxed cells are denser than the measured ones."}, "notes": ["Local fields, which are strong in a molecule or a molecular ion, would lower the index most along its bonds, and can halve the birefringence, though they hardly changed a carbonate's.", "The onsets rest on HSE06's gap, which is too narrow in such crystals, and leave out excitons, which lower a real edge and so take back much of that error, or reverse it. In our two tests, that gap lay 0.3 and 0.4 eV above the measured edge of absorption.", "Coordinates of k are in the reciprocal axes of the conventional cell."], "caution": "Some of these results are doubtful; see the notes after them.", "structure": {"cell": {"a": 5.668, "b": 5.853, "c": 12.637, "alpha": 85.06, "beta": 83.34, "gamma": 68.71}, "sites": [["C", "2i", -0.0071, 0.1679, 0.2107], ["C", "2i", 0.0291, 0.2825, 0.3902], ["C", "2i", 0.0677, 0.1493, 0.1016], ["C", "2i", 0.0822, 0.2997, 0.2718], ["C", "2i", 0.2316, 0.2653, 0.0523], ["C", "2i", 0.2408, 0.4218, 0.2226], ["C", "2i", 0.3141, 0.4013, 0.1133], ["C", "2i", 0.316, 0.5874, 0.2828], ["H", "2i", 0.1329, 0.9248, 0.753], ["H", "2i", 0.2266, 0.6684, 0.4957], ["H", "2i", 0.2446, 0.1714, 0.6012], ["H", "2i", 0.2884, 0.2491, 0.9675], ["H", "2i", 0.4356, 0.4986, 0.0779], ["H", "2i", 0.4429, 0.2492, 0.7155], ["H", "2i", 0.5135, -0.022, 0.6144], ["O", "2i", 0.2014, 0.1963, 0.4489], ["O", "2i", 0.2128, 0.648, 0.5752], ["O", "2i", 0.1967, 0.6701, 0.3675], ["O", "2i", 0.363, 0.0907, 0.6544], ["O", "2i", 0.4929, 0.357, 0.7635], ["N", "2i", 0.033, -0.0072, 0.9508]], "relaxed_in": "r²SCAN+rVV10", "starting_structure": "a measured one from the Crystallography Open Database"}, "values": {"refractive_index_at_long_wavelengths": 1.81, "electronic_permittivity": 3.34, "refractive_index_at_589_nm": 1.9, "refractive_index_at_589_nm_by_polarisation": {"at 52° from b": 1.53, "at 43° from a": 1.84, "at 37° from c": 2.32}, "birefringence_at_long_wavelengths": 0.609, "birefringence_at_589_nm": 0.785, "abbe_number": 11, "onset_of_direct_absorption_at_1_per_μm_eV": 3.1, "onset_above_band_gap_eV": 0.19, "onset_of_direct_absorption_at_10_per_μm_eV": 3.65, "direct_absorption_at_589_nm_per_μm": 0, "efficiency_of_an_ideal_solar_cell_0.5_μm_thick_by_direct_absorption_percent": 2.3}, "ground_state": {"method": "r²SCAN+rVV10", "program": "dft", "energy_above_hull_meV_per_atom": 206, "magnetic_order": "none"}, "notes_on_the_results": {"notes": ["Every transition is moved up by 1.19 eV, which makes the least direct gap 2.94 eV, as in HSE06. The band gap in HSE06 is 2.91 eV, and without phonons nothing is absorbed between the two.", "The transition across r²SCAN+rVV10's least direct gap, at the zone-boundary point k = (0, 0.5, 0), is forbidden or nearly so: its Kane energy 2|p|²/m is under 0.01 eV. The first transition at that point whose mean Kane energy is 1 eV or more lies 0.77 eV higher.", "Some polarisation reaches 1 per μm at 3.02 eV, but from 3.28 to 3.60 eV none does, and only at 4.08 eV do they all. The first polarisation lies at 37° from c and the last at 15° from b, 63° apart. In between, the strongest absorption falls back to 0.00 per μm, at 3.42 eV.", "Up to 10 eV, the mean ε₂, smoothed by 0.1 eV, has 6 peaks, of which the lowest in energy and the most prominent are 0.21 at 3.2 eV, 9.5 at 3.8 eV, 2.1 at 6.5 eV and 1.8 at 8.9 eV.", "The mean indices, the absorption, its onsets and the efficiency are from n and k averaged over the three principal polarisations, whose permittivities are the eigenvalues of the complex tensor. The electronic permittivity is the mean of those eigenvalues in the static limit, and so needn't be the mean index squared.", "Sunlight (AM1.5G) offers 2.4 mA/cm² above the band gap of 2.91 eV, of which a film 500 nm thick on a mirror, with no reflection at its front, absorbs 1.0. With only the radiative loss of a perfect absorber with that gap, a film's efficiency would be 2.3%.", "At photon energies where a polarisation has a negative ε₁ and an ε₂ under 0.05, it reflects light and hardly absorbs it, so its k counts as zero in the absorption, the onsets and the efficiency.", "A weaker band lies below the main absorption, and the onset at 1 per μm may be either's.", "The remaining notes are on the crystal's structure and ground state.", "Its volume ends 10% smaller and its cell's b ends 10% shorter than in the measured structure from which it began. The calculation leaves out thermal and zero-point expansion.", "In our tests on crystals of molecules, so narrow a gap in r²SCAN+rVV10 was typically 25 to 40% narrower than HSE06's, which may itself be too narrow."]}, "run_times": {"this_property": ["HSE06 single point with band energies (42 atoms, 24 k-points, bands at 4 k-points): 25 s on 16 vCPUs (AMD EPYC).", "r²SCAN+rVV10 single point with independent-particle optics (42 atoms, 50 k-points, 172 bands, k·p interpolation between the k-points): 31 s on 16 vCPUs (AMD EPYC).", "r²SCAN+rVV10 single point with independent-particle optics (42 atoms, 50 k-points, 1 k-point for the optics, 54 empty bands): 21 s on 16 vCPUs (AMD EPYC).", "Together these used 21 vCPU-minutes."]}}